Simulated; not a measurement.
{"formula": "CdGa2S4", "space_group": "I-4", "property": "an insulator's quasiparticle gap, as photoemission measures it", "method": {"name": "G₀W₀, starting from the crystal as relaxed in r²SCAN", "program": "dft", "settings": {"start": "PBE"}, "as_run": ["G₀W₀ from PBE, by the DFT code, on the structure that r²SCAN relaxed in the DFT code, with the screening's full dependence on frequency and without spin–orbit coupling or phonons."], "by_quantity": ["band gap, least direct gap: G₀W₀ from PBE"], "in_general": "One step of many-body perturbation theory corrects a starting functional's band edges for screened exchange and correlation. Excitons, phonons and spin–orbit coupling, which usually lower absorption edges, are left out. Started from r²SCAN it averaged 0.1 eV above 24 simple solids' measured gaps, and started from HSE06 0.3, scattering by 0.2. From r²SCAN, shallow filled d levels left gaps too narrow, by 1.4 eV in CuCl and 0.5 in ZnO, probably partly because our basis is incomplete. The DFT code calculates the quasiparticle levels. Our own scripts extrapolate them in plane waves and k-points, interpolate the corrections onto the crystal's denser bands, and for heavy atoms may estimate spin–orbit coupling from its effect in r²SCAN.", "caveats": ["One step of GW depends on its start. From PBE it usually leaves gaps too narrow, most with shallow filled d levels, or where it more than doubles PBE's gap."]}, "notes": ["G₀W₀ from PBE, by the DFT code, on the structure that r²SCAN relaxed in the DFT code, with the screening's full dependence on frequency and without spin–orbit coupling or phonons."], "structure": {"cell": {"a": 5.6, "c": 10.198}, "sites": [["Cd", "2a", 0, 0, 0], ["Ga", "2b", 0, 0, 0.5], ["Ga", "2c", 0, 0.5, 0.25], ["S", "8g", 0.2332, 0.2271, 0.6354]], "relaxed_in": "r²SCAN", "starting_structure": "a measured one from the Crystallography Open Database"}, "values": {"band_gap_by_G₀W₀_from_PBE_in_eV": 3.43, "least_direct_gap_by_G₀W₀_from_PBE_in_eV": 3.43, "excess_of_the_least_direct_gap_over_the_band_gap_by_G₀W₀_from_PBE_in_eV": 0}, "notes_on_the_results": {"notes": ["Band gap by G₀W₀: 3.43 eV, direct, at Γ. Other k-points, in another valley or along a flat band, lie so near an edge in energy that whether the gap is direct is too close to tell. Taken at face value, the valence band is 0.02 eV lower at a point near k = (0.17, 0, 0.33) than at Γ. Here k is in the reciprocal axes of the conventional cell.", "In PBE, G₀W₀'s two edge states lie 2.23 eV apart. With bare exact exchange in place of PBE's exchange and correlation they would lie 9.2 eV apart, so screening takes back 5.8 eV. The quasiparticles' weights Z are 0.76 at the top and 0.79 at the bottom.", "Convergence: 32 k-points, with the screening and the empty bands cut off at 100 eV, give an unconverged 3.33 eV. Extrapolating the mesh, from 16 and 32 points, changes that by +0.06 eV. Extrapolating the basis, by runs with harder PAW files and cutoffs of up to 260 eV on a coarser mesh, and by a remainder that is fitted to higher cutoffs in small cells, changes it by +0.04 eV. The numerical error is about ±0.07 eV, mostly from the basis.", "Spin–orbit coupling narrows r²SCAN's gap by 0.02 eV."], "on_the_method": {"caveats": ["The numerical error is about ±0.07 eV, mostly from the basis."], "uncertainty_of_the_calculation": {"band gap": "0.07 eV"}}}, "run_times": {"this_calculation": ["G₀W₀@PBE quasiparticle energies with their ground state, 6 runs (7 atoms): from 13 s (4 k-points, 398 bands, 100 eV screening cutoff) to 4.8 min (4 k-points, 1,565 bands, 260 eV screening cutoff) on 4 vCPUs (AMD EPYC), summing to 10 min.", "r²SCAN single point with band energies, 2 runs (7 atoms, 4×4×4 k-mesh): 8 s (bands at 1 k-point) and 10 s (bands at 4 k-points) on 4 vCPUs (AMD EPYC).", "r²SCAN+SOC single point with band energies (7 atoms, 4×4×4 k-mesh, with a search for the band edges over many further k-points): 10 s on 16 vCPUs (AMD EPYC).", "Together these used 45 vCPU-minutes."]}}